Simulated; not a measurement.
{"formula": "Sr2Ag4AuGa3", "space_group": "P-4m2", "property": "orbital make-up of the electronic states", "method": {"name": "r²SCAN, with Löwdin's projections of the states", "program": "our DFT code", "known_error": "In our tests on 61 crystals, our DFT code and VASP agreed within 0.05 eV on a centre and 1 point on a share nine times in ten, but another choice of orbitals often changes a share by 10 to 60% of itself, and typically moves a centre by 0.1 eV, or by 0.3 for an early metal's d and 0.7 for a metal's p."}, "notes": ["Our DFT code projects the states on free atoms' orbitals, made orthogonal by Löwdin's method, and our own script averages over energy, so counts and shares are approximate.", "A shell's centre is the mean energy of the middle 80% of its filled states, over all its element's atoms, and its marks are the means around their 10% and 90% points. Its count includes its share of the bonds, so a formally empty shell has one too.", "Energies are from the Fermi level, and states are counted down to −12 eV, or −17 for Ga 4s and Ga 4p. A shell may have gaps between its marks, so its centre is a mean and needn't be a level. Weight in a distant band can pull a mark far out, and the centre too.", "Densities of states are of both spins, and are converged to about 5%, except beside narrow peaks and in dips. Those at the Fermi level are averaged over about 0.1 eV, so beside a steep edge they take in its tail.", "The rest of the states lies in shells that aren't named, such as most elements' outer s, or in no orbital, as between the atoms. Most metals' empty p shells aren't projected on, so their neighbours' counts and shares take in part of that weight.", "The empty d shell of Sr is projected on for the shares, and not for the counts.", "The d shell of Sr is wide enough to take in part of the neighbours' states, so its weight at the Fermi level can be too high.", "These states are calculated without spin–orbit coupling, which would split Au 5d."], "structure": {"cell": {"a": 4.517, "c": 10.88}, "sites": [["Sr", "2g", 0, 0.5, 0.2544], ["Ag", "1a", 0, 0, 0], ["Ag", "1b", 0.5, 0.5, 0], ["Ag", "2g", 0, 0.5, 0.6422], ["Au", "1c", 0.5, 0.5, 0.5], ["Ga", "1d", 0, 0, 0.5], ["Ga", "2g", 0, 0.5, 0.8781]], "relaxed_in": "r²SCAN", "starting_structure": "a calculated one from the Alexandria database"}, "values": {"filled_shells": {"Ag 4d": {"electrons_per_atom": 9.8, "centre_eV": -5.22, "lower_mark_eV": -6.0, "upper_mark_eV": -4.0}, "Au 5d": {"electrons_per_atom": 9.8, "centre_eV": -4.4, "lower_mark_eV": -5.8, "upper_mark_eV": -3.2}, "Ga 4s": {"electrons_per_atom": 1.5, "centre_eV": -6.22, "lower_mark_eV": -8.1, "upper_mark_eV": -1.7}, "Ga 4p": {"electrons_per_atom": 2.7, "centre_eV": -2.32, "lower_mark_eV": -5.6, "upper_mark_eV": -0.3}}, "states_at_the_fermi_level_per_eV_per_atom": 0.43, "mean_states_per_eV_per_atom_in_ranges_from_the_fermi_level": {"−1.5 to 0 eV": 0.39, "−0.3 to 0 eV": 0.43, "0 to 0.3 eV": 0.47, "0 to 1.5 eV": 0.42}, "shares_at_the_fermi_level_percent": {"Ga 4p": 53, "Sr 4d": 21, "Ag 4d": 6, "Ga 4s": 4, "Au 5d": 2, "the rest": 14}, "states_at_the_fermi_level_per_eV_per_atom_of_its_element": {"Sr 4d": 0.46, "Ag 4d": 0.069, "Au 5d": 0.071, "Ga 4s": 0.054, "Ga 4p": 0.77}}, "ground_state": {"method": "r²SCAN", "program": "our DFT code", "energy_above_hull_meV_per_atom": 90, "magnetic_order": "none"}, "notes_on_the_results": {"notes": ["Within 1.5 eV of the Fermi level the density of states, per eV and atom and averaged over about 0.1 eV, is highest (0.49) at +0.75 eV. Within 1.5 eV of the Fermi level it is lowest (0.23) at −1.45 eV."]}, "run_times": {"this_property": ["Our DFT code, r²SCAN single point with density of states, 2 runs (10 atoms, 256 k-points, 1,350-point k-mesh for the density of states): 81 to 89 s each on 16 vCPUs (Intel Xeon).", "Of these, the runs added for the analysis of the shells (methods run: r²SCAN) used 22 vCPU-minutes.", "Of these, the runs added for the analysis of the Fermi level (methods run: r²SCAN) used 24 vCPU-minutes.", "A calculation may also rest on runs that weren't added for it."]}}